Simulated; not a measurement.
{"material": "I-42m V₃S(110) on Fm-3m TaN(100)", "family": "joints between two conductors", "design": {"substrate": "TaN Fm-3m", "film": "V3S", "fit": 1}, "method": "One abrupt interface between two stoichiometric slabs in vacuum, at 0 K, with the film strained to the substrate. Indices are on the axes of each space group's standard setting. Each crystal was relaxed beforehand in r²SCAN+rVV10 in VASP. The learned potential PET-MAD ranked its faces and endings, and with D3 chose the arrangement, and but for magnetic metals and some other magnets set the film's thinning and inner displacements and each slab's far face, which DFT holds as they are. r²SCAN+rVV10 in our DFT code (PAW, 480 eV, dipole correction) relaxed up to 6 Å on each side of the interface, and the same atoms of each slab alone, for up to three pairs of endings. The values are those of the pair with the highest work of separation less the cost of its two cuts, which is the potential's less what the bare slabs gain in DFT.", "check_against_measurements": {"summary": "The works were compared with published values for 30 pairs. The 6 pairs of solid elements, whose values rest on estimated surface energies, were 0.27 J/m² off (root mean square), but the 24 of a metal on a carbide, nitride or boride, mostly measured as liquid drops and then raised by 28% (the median by which the solid metals' calculated surface energies exceed their liquids' measured surface tensions), were 1.3 J/m² too high on average, and their differences hardly beat predicting none (1.15 against 1.26 J/m²). The work functions of 41 faces, nearly all of elements, were 0.31 eV off, and 0.11 eV too low on average. Works between other compounds, and the distance, are unchecked. About a fifth of the library was added after this comparison: most of its magnets, ordered alloys and semimetals, every crystal of over 24 atoms, and those with Pr, Nd or a noble gas.", "properties": {"work of separation": {"bar": "missed, with an error in a change of 1.18 J/m², against a bar of 0.45 and 1.44 for predicting no change", "least_change_taken_as_resolved": "1.45 J/m²"}, "contact potential": {"bar": "missed, with an error in a change of 0.41 eV, against a bar of 0.30 and 0.82 for predicting no change", "least_change_taken_as_resolved": "0.45 eV"}}}, "warnings": ["Nothing tests how far the two crystals would react in time, or whether this interface could be grown. Other faces, endings or oxygen contents can give very different values."], "substrate": {"formula": "TaN", "space_group": "Fm-3m", "lattice_lengths_A": [4.389, 4.389, 4.389], "face": "(100)", "cells_in_the_ending": 1, "outer_planes_before_relaxing": "TaN, TaN at 2.2 Å", "on_the_relaxed_bare_face": "each element's outermost atom lies at a depth of 0.0 Å for N and 0.4 Å for Ta", "bare_work_function_eV": 3.13}, "film": {"formula": "V3S", "space_group": "I-42m", "lattice_lengths_A": [9.382, 9.382, 4.521], "face": "(110)", "cells_in_the_ending": 1, "outer_planes_before_relaxing": "V₃, S₂ at 0.7 Å, V at 1.4 Å, V₄ at 2.7 Å", "on_the_relaxed_bare_face": "each element's outermost atom lies at a depth of 0.0 Å for V and 0.1 Å for S", "note": "The lattice lengths are the unstrained crystal's, and the bare levels the strained film's.", "bare_work_function_eV": 3.64}, "fit": "1 cell of V₃S(110) on 3 of TaN(100), with [001] along [001], in 28.9 Å² and 68 atoms; the film is strained by −0.8% and −2.9% in the plane and +1.8% along its normal", "values": {"work_of_separation_J_per_m2": 3.77, "shortest_distance_across_A": 2.01, "contact_potential_eV": 0.52}, "standard_errors": {}, "definitions": {"work_of_separation_J_per_m2": "The energy to part the interface into two relaxed slabs, with the film still strained.", "shortest_distance_across_A": "The shortest distance between an atom of the substrate and one of the film.", "contact_potential_eV": "The film's work function less the substrate's, on the bare faces that join."}, "search": ["the learned potential PET-MAD, with D3's dispersion, relaxed 32 placings, and has a work of separation of 3.92 J/m² for this one", "TaN ends, before relaxing and in one cell of its face, in TaN, TaN at 2.2 Å", "V₃S ends, before relaxing and in one cell of its face, in V₃, S₂ at 0.7 Å, V at 1.4 Å, V₄ at 2.7 Å"], "other_endings": [], "bonding": "shortest distance across 2.01 Å (V–N, the film's atom first); contacts within 1.17 times their covalent radii and 0.7 Å of both atoms' shortest: V–N 10.4 per nm² at 2.01–2.06 Å, V–Ta 13.8 per nm² at 2.55–3.17 Å, S–Ta 6.9 per nm² at 2.63–2.64 Å", "structure": {"cell_A": [[3.103, 3.103, 0.0], [-6.206, 3.103, 0.0], [0.0, 0.0, 38.4]], "symbols": "Ta N Ta N Ta N Ta N Ta N Ta N Ta N Ta N Ta N Ta N Ta N Ta N Ta N Ta N Ta N Ta N Ta N Ta N V V V S S V V V V V V S S V V V V V V S S V V V V V V S S V V V", "substrate_atoms": 36, "positions_from_the_learned_potential_A": [[-1.83, 4.55, 7.16], [-3.38, 3.0, 6.8], [-3.34, 3.02, 9.08], [-1.79, 4.58, 9.34], [-1.84, 4.57, 11.55], [-3.4, 3.01, 11.34], [-3.6, 3.03, 13.63], [-2.1, 4.56, 13.64], [-1.74, 4.69, 15.72], [-3.26, 3.12, 15.9], [-3.36, 3.11, 18.12], [-1.78, 4.63, 17.89], [1.27, 1.45, 7.16], [2.83, 3.0, 6.8], [2.87, 3.02, 9.08], [1.31, 1.48, 9.34], [1.26, 1.46, 11.55], [2.8, 3.01, 11.34], [2.83, 3.23, 13.63], [1.27, 1.73, 13.64], [1.2, 1.36, 15.74], [2.72, 2.93, 15.89], [2.73, 2.96, 18.16], [1.18, 1.4, 17.89], [-1.83, 1.45, 7.16], [-0.28, 3.0, 6.8], [-0.24, 3.02, 9.08], [-1.79, 1.48, 9.34], [-1.84, 1.46, 11.55], [-0.3, 3.01, 11.34], [-0.27, 3.3, 13.62], [-1.79, 1.75, 13.64], [-1.84, 1.47, 15.73], [-0.27, 3.01, 15.9], [-0.23, 3.07, 18.13], [-1.81, 1.54, 17.9], [2.24, 2.26, 31.6], [-0.09, 3.36, 31.29], [-2.86, 3.03, 31.29], [-1.2, 1.41, 31.5], [-1.72, 5.02, 31.51], [0.84, 0.86, 30.46], [1.49, 3.25, 29.19], [-2.98, 4.61, 29.2], [-1.06, 2.6, 29.2], [-3.62, 2.05, 29.2], [0.89, 0.9, 27.95], [-1.71, 4.93, 27.24], [-1.28, 1.41, 27.24], [-2.95, 3.05, 26.79], [-0.06, 3.28, 26.79], [2.4, 2.41, 26.53], [0.85, 0.86, 25.16], [-1.61, 1.73, 24.9], [-1.42, 4.61, 24.89], [0.26, 2.96, 24.46], [-3.26, 3.35, 24.37], [2.4, 2.43, 23.74], [-0.11, 1.69, 22.53], [-4.63, 3.09, 22.5], [0.49, 4.32, 22.61], [-1.98, 3.67, 22.46], [2.36, 2.55, 21.22], [-3.33, 3.34, 20.65], [0.01, 3.11, 20.73], [-1.57, 4.69, 19.93], [-1.73, 1.74, 19.97], [0.94, 1.18, 19.89]], "relaxed_positions_A": [[-1.83, 4.55, 7.16], [-3.38, 3.0, 6.8], [-3.34, 3.02, 9.08], [-1.79, 4.58, 9.34], [-1.84, 4.57, 11.55], [-3.4, 3.01, 11.34], [-3.48, 2.89, 13.61], [-2.03, 4.34, 13.64], [-1.73, 4.65, 15.7], [-3.26, 3.09, 15.91], [-3.34, 3.06, 18.11], [-1.77, 4.56, 17.89], [1.27, 1.45, 7.16], [2.83, 3.0, 6.8], [2.87, 3.02, 9.08], [1.31, 1.48, 9.34], [1.26, 1.46, 11.55], [2.8, 3.01, 11.34], [2.97, 3.1, 13.61], [1.43, 1.61, 13.64], [1.25, 1.34, 15.71], [2.77, 2.95, 15.87], [2.81, 2.96, 18.15], [1.27, 1.43, 17.89], [-1.83, 1.45, 7.16], [-0.28, 3.0, 6.8], [-0.24, 3.02, 9.08], [-1.79, 1.48, 9.34], [-1.84, 1.46, 11.55], [-0.3, 3.01, 11.34], [-0.15, 3.16, 13.6], [-1.64, 1.63, 13.63], [-1.87, 1.43, 15.7], [-0.28, 2.96, 15.87], [-0.21, 3.01, 18.1], [-1.8, 1.48, 17.9], [2.17, 2.34, 31.66], [-0.16, 3.44, 31.35], [-2.93, 3.11, 31.35], [-1.28, 1.49, 31.56], [-1.79, 5.1, 31.56], [0.77, 0.94, 30.52], [1.42, 3.33, 29.25], [-3.05, 4.69, 29.25], [-1.13, 2.69, 29.25], [-3.69, 2.14, 29.25], [0.81, 0.98, 28.0], [-1.79, 5.01, 27.3], [-1.35, 1.49, 27.29], [-3.03, 3.13, 26.85], [-0.13, 3.36, 26.85], [2.33, 2.49, 26.59], [0.78, 0.94, 25.22], [-1.69, 1.8, 24.93], [-1.46, 4.68, 24.93], [0.18, 3.04, 24.47], [-3.33, 3.45, 24.48], [2.33, 2.5, 23.77], [-0.12, 1.71, 22.55], [-4.65, 3.14, 22.55], [0.42, 4.35, 22.56], [-2.02, 3.69, 22.57], [2.38, 2.54, 21.27], [-3.28, 3.27, 20.73], [0.01, 3.08, 20.73], [-1.54, 4.65, 19.94], [-1.72, 1.7, 19.94], [1.03, 1.19, 19.88]], "largest_force_eV_per_A": 0.057}, "run_times": ["structure search with the learned potential PET-MAD and D3 (68 atoms): 177 s on 16 vCPUs (AMD EPYC).", "r²SCAN+rVV10 relaxation of a slab in our DFT code, 3 runs (32 to 68 atoms): 51 to 359 s each on 16 vCPUs (AMD EPYC, Intel Xeon).", "r²SCAN+rVV10 single point of a slab in our DFT code, 3 runs (32 to 68 atoms): 41 to 103 s each on 16 vCPUs (AMD EPYC)."]}